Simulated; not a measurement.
{"formula": "LaGaO3", "space_group": "R-3c", "property": "quasiparticle band gap", "method": {"name": "G₀W₀ from r²SCAN, without phonons or spin–orbit coupling, but for the values that name the coupling", "program": "dft", "known_error": "In our tests on 25 oxides such as SnO₂, CaO and LaAlO₃, G₀W₀ from r²SCAN missed 12 measured band gaps by 0.4 eV on average, either way, and lay 0.3 above 13 edges of absorption."}, "notes": ["r²SCAN puts the empty f levels of La among the d levels and mixes the two, which GW on fixed orbitals can't undo. Where those states form the conduction bottom, the gap can come out too wide. In our tests on eleven such crystals, a start from HSE06 gave from 0.7 eV less to 0.5 more than one from r²SCAN, and 0.2 less in the median, where in other wide gaps it gives 0.2 to 0.5 more.", "For the gap with spin–orbit coupling, each band edge is moved as the coupling moves it in r²SCAN.", "Excitons absorb light below this gap: by some tens of meV in a covalent semiconductor, by up to several tenths of an eV in an oxide, and by 1 to 4 eV where molecular ions or separate groups, such as NO₂⁻ or VO₄³⁻, hold them.", "The DFT code gives the quasiparticle levels, and our own scripts extrapolate them in plane waves and k-points and interpolate them onto a denser mesh of k-points.", "Coordinates of k are in the reciprocal axes of the conventional cell."], "caution": "Some of these results are doubtful; see the notes after them.", "values": {"band_gap_eV": 5.91, "gap_type": "indirect", "valence_top_at": "zone-boundary point k = (0, 0.5, 1)", "conduction_bottom_at": "Γ", "least_direct_gap_eV": 6.02, "least_direct_gap_at": "Γ", "numerical_error_eV": 0.06, "quasiparticle_weight_at_valence_top": 0.78, "quasiparticle_weight_at_conduction_bottom": 0.83, "gap_between_the_same_states_in_r²SCAN_eV": 4.46, "gap_between_the_same_states_with_bare_exchange_eV": 14.0, "band_gap_with_spin_orbit_eV": 5.91, "least_direct_gap_with_spin_orbit_eV": 6.01}, "measured": ["Measured on LaGaO3 (Pnma): band gap 4.4 eV.", "Measured on LaGaO3 (orthorhombic perovskite, Pnma): band gap 4.4 eV."], "structure": {"cell": {"a": 5.531, "c": 13.351}, "sites": [["La", "6a", 0, 0, 0.25], ["Ga", "6b", 0, 0, 0], ["O", "18e", 0.4389, 0, 0.25]], "relaxed_in": "r²SCAN", "starting_structure": "a calculated one from the Materials Project"}, "ground_state": {"method": "r²SCAN", "program": "dft", "energy_above_hull_meV_per_atom": 0, "band_gap_eV": 4.44, "magnetic_order": "none"}, "notes_on_the_results": {"notes": ["In r²SCAN the valence-band top is at a point near k = (0.33, 0.33, 0), where G₀W₀'s band is too near its own top to tell which is higher.", "On 64 k-points, with the screening and the empty bands cut off at 100 eV, G₀W₀'s gap is an unconverged 5.69 eV. Extrapolating the mesh, from 27 and 64 points, changes that by −0.01 eV. Extrapolating the basis, by runs with harder PAW files and cutoffs of up to 260 eV on a coarser mesh, and by a remainder that is fitted to higher cutoffs in small cells, changes it by +0.23 eV. The numerical error is about ±0.06 eV, mostly from the basis.", "Spin–orbit coupling changes r²SCAN's gap by under 0.02 eV."]}, "run_times": {"this_property": ["G₀W₀@r²SCAN quasiparticle energies with their ground state, 6 runs (10 atoms): from 20 s (4 k-points, 310 bands, 100 eV screening cutoff) to 5.9 min (4×4×4 k-mesh, 310 bands, 100 eV screening cutoff) on 4 vCPUs, summing to 15 min.", "r²SCAN single point with band energies, 2 runs (10 atoms, 80 k-points): 3 s (bands at 12 k-points) and 4 s (bands at 1 k-point) on 4 vCPUs (AMD EPYC).", "r²SCAN+SOC single point with band energies (10 atoms, 80 k-points, with a search for the band edges): 27 s on 16 vCPUs (AMD EPYC).", "Together these used 68 vCPU-minutes."]}}